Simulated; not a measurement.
{"formula": "Li3LaSb2", "space_group": "P-3m1", "property": "relaxed structure and formation energy", "method": {"name": "r²SCAN", "program": "dft", "known_error": "On compounds other than oxides and halides in our tests, it missed measured formation enthalpies by 0.06 eV per atom and volumes by 1.6% on average. Its competing phases and elements may have used any of our builds. Put on one zero, their energies agreed within 0.13 meV per atom in nine of ten, but about one magnetic run in fifty ended in another state."}, "notes": ["A learned potential took the relaxation's first steps, and DFT finished it. No distortion of lower symmetry was looked for, except any that an order of spins or orbitals brings, so the crystal may be unstable against one.", "The values with spin–orbit coupling rest on a further run, with no atom moved. All the others leave it out.", "The hull is built from a list of measured and predicted phases of these elements, in the same method. Most of those were relaxed by a learned potential and then loosely by DFT, which in a few left the potential's cell as it was.", "A label such as Li1 counts that element's sites, in the structure's order.", "Our list of phases has no other structure of this formula, so none was compared.", "The relaxed crystal is itself among the listed phases, one from the Materials Project.", "With spin–orbit coupling a gap in r²SCAN is usually too narrow, so it needn't be nearer the real one than the gap without."], "caution": "Some of these results are doubtful; see the notes after them.", "values": {"formation_energy_eV_per_atom": -1.035, "energy_above_hull_meV_per_atom": 0, "cohesive_energy_eV_per_atom": 3.33, "band_gap_eV": 0.46, "gap_is_direct": false, "least_direct_gap_eV": 1.02, "density_g_per_cm3": 4.8, "volume_Å3_per_atom": 23.24, "magnetic_order": "none", "formation_energy_with_spin_orbit_eV_per_atom": -1.036, "band_gap_with_spin_orbit_eV": 0.32, "least_direct_gap_with_spin_orbit_eV": 0.89, "dimensions_of_bonding": 3, "is_polar": false, "nearest_neighbours_Å": {"Li–Sb": 2.78, "Li–Li": 2.88, "La–Sb": 3.3}, "neighbours": {"Li1": "6 Li at 2.88 Å, 6 Sb at 3.23 Å and 2 La at 3.74 Å", "Li2": "4 Sb (3 at 2.78 and 1 at 2.86 Å), 3 Li at 2.88 Å and 3 La at 3.79 Å [3 more Li at 3.41 Å]", "La": "6 Sb at 3.30 Å and 8 Li (2 at 3.74 and 6 at 3.79 Å)", "Sb": "7 Li (3 at 2.78, 1 at 2.86 and 3 at 3.23 Å) and 3 La at 3.30 Å"}, "lowest_mixture_of_other_formulas": [{"formula": "Li3Sb", "space_group": "P6_3/mmc", "share_of_atoms": 0.667, "formation_energy_eV_per_atom": -0.742, "structure_is_from": "the Materials Project"}, {"formula": "LaSb", "space_group": "Fm-3m", "share_of_atoms": 0.333, "formation_energy_eV_per_atom": -1.534, "structure_is_from": "the Materials Project"}], "energy_above_that_mixture_meV_per_atom": -29}, "structure": {"cell": {"a": 4.639, "c": 7.482}, "sites": [["Li", "1a", 0, 0, 0], ["Li", "2d", "1/3", "2/3", 0.1412], ["La", "1b", 0, 0, 0.5], ["Sb", "2d", "1/3", "2/3", 0.7586]], "relaxed_in": "r²SCAN", "before_relaxation": {"source": "a calculated one from the Materials Project", "space_group": "P-3m1", "cell": {"a": 4.638, "c": 7.474}, "sites": [["Li", "1a", 0, 0, 0], ["Li", "2d", "1/3", "2/3", 0.1429], ["La", "1b", 0, 0, 0.5], ["Sb", "2d", "1/3", "2/3", 0.7586]]}}, "notes_on_the_results": {"notes": ["With a gap as narrow as this crystal's, r²SCAN can put the wrong valley lowest, as it does in Ge.", "The formation energy is relative to bcc Li, double hcp La and rhombohedral Sb.", "No moments survive from a start with parallel spins.", "The band gap is indirect, from Γ to L. The least direct gap lies at L.", "In r²SCAN, a gap as narrow as this crystal's is often half the real one, or less."]}, "run_times": {"relaxation_and_ground_state": ["r²SCAN single point, 4 runs (6 atoms): from 4 s (320 k-points) to 7 s (384 k-points) on 4 vCPUs, summing to 22 s.", "r²SCAN relaxation (6 atoms, 196 k-points, 5 steps): 9 s on 4 vCPUs (Intel Xeon 6975P-C).", "r²SCAN single point with band energies, 2 runs (6 atoms, 240 k-points): 7 s (bands at 23 k-points) and 10 s (bands at 118 k-points) on 4 vCPUs (Intel Xeon).", "r²SCAN+SOC single point with band energies (6 atoms, 108 k-points, bands at 10 k-points): 11 s on 4 vCPUs (Intel Xeon).", "r²SCAN+SOC single point with band energies (6 atoms, 108 k-points, with a search for the band edges over many further k-points): 4 s on 16 vCPUs (AMD EPYC).", "Together these used 5.0 vCPU-minutes."]}}